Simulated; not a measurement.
{"formula": "CrW2O6", "space_group": "P3", "property": "band gap", "method": {"name": "HSE06, without phonons or spin–orbit coupling", "program": "dft", "known_error": "In our tests on 44 magnetic insulators of 3d metals, HSE06 missed the measured gap, mostly an edge of absorption, by 0.7 eV on average, and was usually too wide."}, "notes": ["HSE06's band edges were sought on its k-mesh, at points where the ground state's bands lie at or near their edges, and where its own levels pointed to a narrower gap. So a place that symmetry doesn't fix is usually taken from those bands, and is only rough.", "Spin–orbit coupling, which is left out, may change this gap.", "An atomic sphere holds only a third to three quarters of a 4d or 5d ion's spin.", "Coordinates of k are in the reciprocal axes of the conventional cell.", "The remaining notes are on the crystal's structure and ground state.", "The gap in r²SCAN+U may be too narrow, but a U on Mo or W can also open a gap in a crystal that is really a metal.", "The magnetic orders were compared without spin–orbit coupling, which is strong on W, and can change which is lowest.", "r²SCAN+U can choose the wrong magnetic order, or give one to a crystal that really has none.", "With a U, an order of the d orbitals can distort a crystal far more than it really does."], "caution": "Some of these results are doubtful; see the notes after them.", "structure": {"cell": {"a": 8.665, "c": 4.52}, "sites": [["Cr", "1a", 0, 0, 0], ["Cr", "1b", "1/3", "2/3", 0.0034], ["Cr", "1c", "2/3", "1/3", 0.4957], ["W", "3d", 0.0229, 0.3389, 0.495], ["W", "3d", 0.3546, 0.3304, 0.9927], ["O", "3d", 0.0911, 0.8641, 0.7638], ["O", "3d", 0.11, 0.551, 0.77], ["O", "3d", 0.2061, 0.7621, 0.2341], ["O", "3d", 0.2263, 0.0993, 0.2227], ["O", "3d", 0.4458, 0.2122, 0.7241], ["O", "3d", 0.5499, 0.4415, 0.2587]], "relaxed_in": "r²SCAN+U (U = 1 eV on Cr and 3 eV on W)", "starting_structure": "a calculated one from the Alexandria database"}, "values": {"band_gap_eV": 0.57, "gap_type": "direct", "valence_top_at": "near k = (0.66, −0.33, 0.26)", "conduction_bottom_at": "near k = (0.66, −0.33, 0.26)", "least_direct_gap_eV": 0.57, "band_gap_with_spin_orbit_eV": null, "sizes_of_the_largest_moments_within_atomic_spheres_μB": {"Cr": 2.55, "W": 0.91}}, "ground_state": {"method": "r²SCAN+U", "program": "dft", "energy_above_hull_meV_per_atom": 40, "band_gap_eV": 0.71, "band_gap_with_spin_orbit_eV": 0.61, "magnetic_order": "ferromagnetic", "kind_of_order_is_decided_in_this_method": false}, "notes_on_the_results": {"notes": ["Those differ slightly, which adds to the error of any difference between the runs, and can by itself fail a check.", "Both edges belong to the majority spin.", "HSE06's state is the lower of two that were found with the d or f orbitals filled differently, by 5 meV per atom.", "HSE06 can hold up moments and open a false gap in a compound of a 4d or 5d metal that is really a metal, as many ruthenates and molybdates are.", "HSE06 with spin–orbit coupling isn't set up here for magnets. The change that the coupling makes in r²SCAN+U would leave a gap of 0.47 eV, but what it does to this partly filled shell there needn't hold in HSE06.", "The remaining notes are on the crystal's structure and ground state.", "The crystal's relaxation began in space group P321 with 27 atoms in the primitive cell, and didn't keep that symmetry.", "The magnetic order is undecided, since the lowest states are too close to rank with confidence."]}, "run_times": {"this_property": ["HSE06 single point with band energies (27 atoms, 36 k-points, bands at 5 k-points, spin-polarised): 11 min on 16 vCPUs (AMD EPYC).", "PBEsol+U single point, 2 runs (27 atoms, 16 k-points, spin-polarised): 14 to 17 s each on 4 vCPUs (AMD EPYC).", "PBEsol+U search for the lowest filling of the orbitals (27 atoms, 16 k-points, spin-polarised, light settings): 3.2 min on 4 vCPUs (AMD EPYC).", "HSE06 single point with band energies (27 atoms, 36 k-points, bands at 5 k-points, spin-polarised): 2.9 min on 16 vCPUs (AMD EPYC).", "Together these used 4.0 vCPU-hours."]}}